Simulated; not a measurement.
{"formula": "SiP2O7", "space_group": "P6_3/m", "property": "point defect", "of": {"defect": "interstitial Li"}, "method": {"name": "r²SCAN supercell at one k-point, searched from several starting structures in PBEsol, corrected for its size, and set against HSE06's band edges", "program": "VASP 6.6.1, with our DFT code for the band edges and the permittivity, and pydefect 0.10.1 for the correction"}, "notes": ["Charges from +1 to −1 were calculated, in a supercell of 80 atoms whose images lie 9.4 Å apart. There, at one mean-value k-point, away from Γ, VASP relaxed six defect structures with PBEsol, and then, with r²SCAN, the best at each charge that the defect held. A relaxation stops, often at its first step in the second functional, once it is predicted to gain under 4 meV more in the first or 8 meV in the second, and that gain is counted. One that runs out of steps may have up to 50 meV left. The size correction (after Kumagai and Oba) uses a static permittivity of 5.6 to 6.1 by axis.", "Only its likeliest places were calculated, so a lower one may have been missed. Only the nearest neighbours are listed, so longer bonds may be left out.", "The remaining notes are on the crystal's structure and ground state.", "A real form can lie above another if it is made at high pressure or temperature. DFT can also misrank two forms, as r²SCAN puts rutile above anatase, and hcp Co above bcc.", "The gap in r²SCAN is typically 20 to 30% too narrow, by our tests."], "caution": "Some of these results are doubtful; see the notes after them.", "values": {"stable_charges": null, "transition_levels": null, "formation_energy_with_fermi_level_at_valence_band_top_eV": null, "formation_energy_with_fermi_level_in_mid_gap_eV": null}, "structure": {"cell": {"a": 4.718, "c": 12.032}, "sites": [["Si", "2b", 0, 0, 0], ["P", "4f", "1/3", "2/3", 0.12], ["O", "2c", "1/3", "2/3", 0.25], ["O", "12i", 0.0637, 0.3298, 0.086]], "relaxed_in": "r²SCAN", "starting_structure": "a measured one from the Crystallography Open Database"}, "ground_state": {"method": "r²SCAN", "program": "our DFT code", "energy_above_hull_meV_per_atom": 6, "magnetic_order": "none"}, "notes_on_the_results": {"notes": ["The band edges are HSE06's, by our DFT code, 8.2 eV apart. Aligned by the mean electrostatic potential, HSE06's valence-band top lies 0.90 eV below r²SCAN's, and its conduction-band bottom 0.32 eV above r²SCAN's, whose gap is 6.96 eV with the supercell's settings. Unless it is said below, a deep level stays put while those edges move, so its depth changes by that edge's shift.", "The defect's levels aren't settled, since at a charge of −1 the whole cell rearranged. Started from the same rearrangement, the perfect supercell gains nothing that matters in PBEsol, so the rearrangement is the defect's own, and reaches too far for this cell.", "The study goes on without counting those runs of the defect, so none of the numbers below is settled. That leaves no calculated state at a charge of −1, though one there may be stable. It may lie far lower, so any formation energy below may be far too high, and any charge beyond those that were calculated is a guess. As the Fermi level rises through the gap, the defect's charge goes from +1 to 0. (+1/0) lies 5.87 eV above the valence-band top and 2.32 eV below the conduction-band bottom: its electron traps itself on and around one P (one with 4 O neighbours). That comes from the closed shell's own orbital, counted from the band edge, which avoids the self-interaction that spreads such a carrier. This level moves with that edge, so HSE06's shift is no part of its depth. In our tests an electron that spreads this far over its neighbours came out up to 1 eV deeper than in HSE06, where that charge often wasn't stable. A missing state could only deepen the donor level.", "At a charge of +1, it has 6 O at 2.19 Å. At a charge of 0 the defect has the trapped electron. 34% of its orbital is on one P, with 51% in all on three O nearby. The P's 4 bonds to O, of 1.50 to 1.56 Å, lengthen by between 0.04 and 0.32 Å. At one O, the angle between its two bonds closes from 160° to 125°.", "Formation energy, not settled: 1.26 eV with the Fermi level in mid-gap (−2.84 eV at the valence-band top and 3.03 eV at the conduction-band bottom), under the conditions of growth that favour the defect most, with a chemical potential, counted from the element at 0 K, of −2.87 eV for Li, in equilibrium with elemental P, solid Si₅O(PO₄)₆ from the Materials Project and solid LiPO₃ from the Materials Project. Where the energy is below zero, the defect would form until it had moved the Fermi level.", "At a charge of 0 the defect can capture a hole from the valence-band top, which frees 5.87 eV. Its luminescence isn't settled, since its levels aren't, so these numbers are only for information. The atoms then move, by 5.3 amu^½ Å in mass-weighted distance, and give 3.68 eV to phonons, so the emission peaks at 2.19 eV. Of that relaxation, 0.41 eV is the correction for the cell's size, mostly for the ions' polarisation beyond it. The motion and its forces are only those within the cell. By the forces that set off that motion, the phonons' mean energy is 70 meV, and so the Huang–Rhys factor is 52. That makes the band 1.20 eV wide at half its height in the cold, and 1.28 eV at 300 K. The two states' parabolas cross 0.33 eV up, which is the classical barrier to capture without light. Any error in HSE06's gap passes into these energies.", "At a charge of −1 at least one starting structure didn't settle, or rearranged the whole cell, and is left out.", "These further numbers aren't settled. A state at a charge of −1 isn't counted, since the whole cell rearranged. If it is counted, then by r²SCAN's own states, at +1, 0 and −1, without the trapped one, (+1/−1) lies 2.09 eV below the conduction-band bottom.", "The remaining notes are on the crystal's structure and ground state.", "The crystal's relaxation began in space group P6_3 with 20 atoms in the primitive cell, and ended within 0.03 Å of the higher symmetry of space group P6_3/m.", "The crystal lies 6 meV per atom above another structure of this formula, a measured one (COD 8103663) in space group P2_1/c."], "on_the_method": {"known_error": "This sort of defect wasn't checked systematically, but donors' levels deeper than 0.1 eV were 0.4 eV from measured ones on average, and anion vacancies' 0.6 eV; formation energies were 0.5 eV off for Schottky and Frenkel pairs, nearly all in halides, and a like calculation of neutral oxygen vacancies was 0.8 eV off."}}, "run_times": {"this_property": ["Our DFT code, r²SCAN single point (20 atoms, 50 k-points): 8 s on 4 vCPUs (AMD EPYC).", "Our DFT code, HSE06 single point with band energies (20 atoms, 32 k-points, bands at 1 k-point): 27 s on 16 vCPUs (AMD EPYC).", "Our DFT code, r²SCAN single point with band energies (20 atoms, 108 k-points, bands at 4 k-points): 10 s on 4 vCPUs (AMD EPYC).", "Our DFT code, r²SCAN DFPT Γ-point phonons, permittivity and Born charges with their ground state (20 atoms, 50 k-points, further k-points of its own for the field's response): 24 s on 16 vCPUs (AMD EPYC).", "pydefect, finite-size charge corrections, 11 runs: 2 to 4 s each on 4 vCPUs (AMD EPYC), summing to 27 s.", "Its runs, timed or not, include those on the perfect crystal, and any on an element, but not those behind its hull of competing phases."]}}